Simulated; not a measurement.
{"formula": "Ba2In2Se5", "space_group": "Pbca", "property": "relaxed structure and ground state", "method": {"name": "HSEsol", "program": "dft", "in_general": "The crystal is relaxed with density functional theory in a plane-wave PAW code, using HSEsol, a hybrid of PBEsol with a quarter of exact exchange at short range, with spin. DFT starts from a learned potential's guess (PET-MAD or PET-OMat) where that lies near the starting structure, and from the starting structure too where the guess goes far. A few collinear magnetic orders are tried wherever a moment survives, and the relaxation keeps the starting symmetry unless such an order lowers it. All this is at 0 K, for perfectly ordered crystals, without zero-point energy, spin–orbit coupling, a Hubbard U or long-range dispersion forces. Here r²SCAN relaxes each crystal first and searches its magnetic orders. HSEsol then relaxes it again on a coarser k-mesh, and its energy is corrected to the usual mesh by the change that r²SCAN shows between the two. In HSE06, where we tested it, that leaves an error of about 2 meV per atom in an insulator, and up to 20 in a metal. Where both functionals give a crystal no moments and a gap of over 0.15 eV, and r²SCAN shows that the coarser mesh displaces its structure, that is corrected in the same way.", "caveats": ["HSEsol keeps HSE06's screening length, which HSE06's authors chose partly by its agreement with 13 solids' measured band gaps, and this crystal may have been among them."]}, "values": {"volume_Å3_per_atom": 30.2, "density_g_per_cm3": 5.49, "formation_energy_eV_per_atom": -1.459, "band_gap_eV": 2.33, "least_direct_gap_eV": 2.33, "magnetic_order": "none"}, "structure": {"cell": {"a": 12.203, "b": 13.575, "c": 13.127}, "sites": [["Ba", "8c", 0.0037, 0.1925, 0.0295], ["Ba", "8c", 0.2499, 0.6894, 0.7458], ["In", "8c", 0.0597, 0.5516, 0.1961], ["In", "8c", 0.2276, 0.0281, 0.4652], ["Se", "8c", 0.0024, 0.7279, 0.2178], ["Se", "8c", 0.0685, 0.573, 0.8919], ["Se", "8c", 0.09, 0.0255, 0.8771], ["Se", "8c", 0.2351, 0.0425, 0.1455], ["Se", "8c", 0.2409, 0.213, 0.4879]], "relaxed_in": "HSEsol", "starting_structure": "a measured one from the Crystallography Open Database", "before_relaxation": {"space_group": "Pbca", "cell": {"a": 12.225, "b": 13.657, "c": 13.182}, "sites": [["Ba", "8c", 0.0049, 0.1926, 0.0299], ["Ba", "8c", 0.2496, 0.6904, 0.744], ["In", "8c", 0.0602, 0.5511, 0.1957], ["In", "8c", 0.2281, 0.0267, 0.4651], ["Se", "8c", 0.0022, 0.7264, 0.2174], ["Se", "8c", 0.0675, 0.5734, 0.8928], ["Se", "8c", 0.0906, 0.0261, 0.876], ["Se", "8c", 0.2334, 0.0431, 0.1449], ["Se", "8c", 0.2403, 0.2113, 0.4874]]}}, "measured": ["Measured at an unlisted temperature: a = 12.225 Å, b = 13.657 Å and c = 13.182 Å (Eisenmann and Hofmann, Zeitschrift für anorganische und allgemeine Chemie 580, 151, 1990; COD 1539701). The relaxed volume is 1.2% smaller. In the measured cell, the relaxed fractional coordinates put every atom within 0.03 Å of its measured place."], "notes_on_the_results": {"notes": ["Relaxed Ba₂In₂Se₅: space group Pbca, 72 atoms in the primitive cell, 30.20 Å³ per atom, 5.49 g/cm³", "Neighbours: Ba1 has 8 Se at 3.20 to 3.80 Å. Ba2 has 8 Se (7 at 3.24 to 3.45 and 1 at 3.87 Å) [1 more Se at 4.57 Å]. In1 and In2 have 4 Se at 2.51 to 2.62 Å [InSe₄, with angles of 94 to 128°]. Se1 and Se5 have 1 In at 2.51 to 2.53 Å and 4 Ba at 3.21 to 3.45 Å. Se2 has 2 In at 2.57 and 2.58 Å (106° apart) and 2 Ba at 3.33 and 3.46 Å. Se3 has 2 In at 2.61 and 2.62 Å (114° apart) and 3 Ba (1 at 3.20, 1 at 3.40 and 1 at 3.43 Å). Se4 has 2 In at 2.59 Å (95° apart) and 3 Ba (1 at 3.42, 1 at 3.80 and 1 at 3.87 Å). The shortest In–In distance is 3.81 Å.", "Formation energy: −1.459 eV per atom, from bcc Ba (space group Im-3m), tetragonal In (space group I4/mmm) and trigonal Se (space group P3_121).", "Magnetism: no moments.", "r²SCAN had relaxed the crystal to 31.59 Å³ per atom.", "Band gap (HSEsol): 2.33 eV, direct, at Γ. On this structure r²SCAN's gap is 2.02 eV, and direct."]}, "run_times": {"this_calculation": ["The learned potential PET-MAD, first guess at the structure, which DFT may not use (72 atoms): 16 s on 4 vCPUs (Intel Xeon).", "r²SCAN single point, 4 runs (72 atoms): from 35 s (1 k-point) to 3.5 min (3×3×3 k-mesh) on 4 vCPUs, summing to 7.3 min.", "r²SCAN single point, 2 runs (72 atoms, 3×3×3 k-mesh): 4 to 5 s each on one H100 GPU.", "r²SCAN relaxation (72 atoms, 4 k-points, 6 steps): 5 s on one H100 GPU.", "r²SCAN relaxation (72 atoms, 3×3×3 k-mesh, 6 steps): 86 s on 16 vCPUs (AMD EPYC).", "r²SCAN relaxation (72 atoms, 1 k-point, 5 steps): 52 s on 4 vCPUs (AMD EPYC).", "HSEsol relaxation (72 atoms, 1 k-point, 8 steps): 18 min on 32 vCPUs (AMD EPYC).", "HSEsol single point, 2 runs (72 atoms): 3.8 min (1 k-point) and 33 min (2 k-points) on 32 vCPUs (AMD EPYC).", "r²SCAN single point with band energies, 2 runs (72 atoms, 4 k-points): 40 s (bands at 5 k-points) and 3.3 min (bands at 42 k-points) on 16 vCPUs.", "Together these used 31 vCPU-hours and 14 s of an H100."]}}